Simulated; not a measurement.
{"formula": "Rb3Li2CuF9", "space_group": "P-3m1", "property": "relaxed structure and formation energy", "method": {"name": "r²SCAN", "program": "dft", "known_error": "On oxides and halides in our tests, it missed measured formation enthalpies by 0.07 eV per atom and volumes by 1% on average. Its competing phases and elements may have used any of our builds. Put on one zero, their energies agreed within 0.13 meV per atom in nine of ten, but about one magnetic run in fifty ended in another state."}, "notes": ["A learned potential took the relaxation's first steps, and DFT finished it. No distortion of lower symmetry was looked for, except any that an order of spins or orbitals brings, so the crystal may be unstable against one.", "The hull is built from a list of measured and predicted phases of these elements, in the same method. Most of those were relaxed by a learned potential and then loosely by DFT, which in a few left the potential's cell as it was.", "In our tests the cohesive energies of 22 transition metals missed by 0.4 eV per atom on average, and a compound carries its elements' errors in proportion.", "The states at the Fermi level are averaged over about 0.1 eV.", "A label such as Rb1 counts that element's sites, in the structure's order.", "The formation energy is relative to bcc Rb, bcc Li, fcc Cu and F₂ molecules.", "Our list of phases has no other structure of this formula, so none was compared.", "Without a U, r²SCAN can turn an insulating oxide or halide with moments into a metal.", "r²SCAN can give a metal moments that are too large, or that the real one lacks, and can choose the wrong order."], "caution": "Some of these results are doubtful; see the notes after them.", "values": {"formation_energy_eV_per_atom": -2.536, "energy_above_hull_meV_per_atom": 27, "cohesive_energy_eV_per_atom": 3.68, "band_gap_eV": 0.0, "states_at_fermi_level_per_eV_per_atom": 0.68, "unenhanced_sommerfeld_coefficient_mJ_per_K2_per_mol_of_atoms": 1.6, "density_g_per_cm3": 3.93, "volume_Å3_per_atom": 14.22, "magnetic_order": "ferromagnetic", "kind_of_order_is_decided_in_this_method": true, "net_moment_μB_per_formula_unit": 1.0, "dimensions_of_bonding": 3, "is_polar": false, "nearest_neighbours_Å": {"Cu–F": 1.85, "Li–F": 1.85, "Rb–F": 2.91}, "neighbours": {"Rb1": "12 F (6 at 2.92 and 6 at 2.97 Å) [RbF₁₂ cuboctahedron]", "Rb2": "12 F (3 at 2.91, 6 at 2.93 and 3 at 2.97 Å) [RbF₁₂ cuboctahedron]", "Li": "6 F (3 at 1.85 and 3 at 2.57 Å) [LiF₆ octahedron, uneven bonds, angles 77 to 104°]", "Cu": "6 F at 1.85 Å [CuF₆ octahedron]", "F1": "2 Li at 1.85 Å (180° apart) and 4 Rb (2 at 2.91 and 2 at 2.92 Å)", "F2": "1 Cu at 1.85 Å, 1 Li at 2.57 Å and 4 Rb (2 at 2.93 and 2 at 2.97 Å)"}, "shortest_distances_of_other_pairs_Å": {"Rb–Li": 3.14, "Rb–Cu": 3.59, "Li–Li": 3.7}, "lowest_mixture_of_other_formulas": [{"formula": "Rb3CuF6", "space_group": "I4/m", "share_of_atoms": 0.333, "formation_energy_eV_per_atom": -2.548, "structure_is_from": "Alexandria"}, {"formula": "Rb2CuF6", "space_group": "I4/mmm", "share_of_atoms": 0.3, "formation_energy_eV_per_atom": -2.212, "structure_is_from": "the Materials Project"}, {"formula": "LiF", "space_group": "Fm-3m", "share_of_atoms": 0.267, "formation_energy_eV_per_atom": -3.171, "structure_is_from": "the Materials Project"}, {"formula": "RbF2", "space_group": "I4/mmm", "share_of_atoms": 0.1, "formation_energy_eV_per_atom": -2.038, "structure_is_from": "Alexandria"}], "energy_above_that_mixture_meV_per_atom": 27}, "structure": {"cell": {"a": 5.834, "c": 7.239}, "sites": [["Rb", "1a", 0, 0, 0], ["Rb", "2d", "1/3", "2/3", 0.3271], ["Li", "2d", "1/3", "2/3", 0.8934], ["Cu", "1b", 0, 0, 0.5], ["F", "3e", 0.5, 0, 0], ["F", "6i", 0.1496, 0.8504, 0.647]], "relaxed_in": "r²SCAN", "before_relaxation": {"source": "a calculated one from the Alexandria database", "space_group": "P-3m1", "cell": {"a": 5.975, "c": 7.43}, "sites": [["Rb", "1a", 0, 0, 0], ["Rb", "2d", "1/3", "2/3", 0.3276], ["Li", "2d", "1/3", "2/3", 0.9001], ["Cu", "1b", 0, 0, 0.5], ["F", "3e", 0.5, 0, 0], ["F", "6i", 0.1487, 0.8513, 0.6459]]}}, "notes_on_the_results": {"notes": ["Through its 6 F, Li shares corners with 3 Li (Li–F–Li 180°) and 3 Cu. Through its 6 F, Cu shares corners with 6 Li. That count leaves out Rb.", "The Cu ions lie on a symmetry axis and, by a rough count from the net moment, may have their d level partly filled. Uniform strains that split it led to no clearly lower state, but no run started from a Jahn–Teller distortion that alternates from ion to ion. So r²SCAN could have missed a gap that needs such a distortion, or an order of the orbitals or charges.", "Its Fermi level lies about 0.1 eV below a gap of about 1.2 eV, with 1 hole between them for every 15 atoms."]}, "run_times": {"relaxation_and_ground_state": ["The learned potential PET-MAD, first guess at the structure, which DFT may not use (15 atoms): 11 s on 4 vCPUs (AMD EPYC).", "r²SCAN single point, 4 runs (15 atoms): from 6 s (144 k-points, light settings) to 23 s (144 k-points, spin-polarised, light settings) on 4 vCPUs, summing to 46 s.", "r²SCAN single point, 11 runs (spin-polarised): from 5 s (15 atoms, 240 k-points, light settings) to 73 s (60 atoms, 144 k-points) on 16 vCPUs, summing to 4.7 min.", "r²SCAN relaxation, 2 runs (spin-polarised): 14 s (15 atoms, 240 k-points, 7 steps) and 48 s (30 atoms, 144 k-points, 6 steps) on 16 vCPUs.", "r²SCAN single point with band energies, 2 runs (15 atoms, 576 k-points, spin-polarised): 12 s (bands at 58 k-points) and 32 s (bands at 117 k-points) on 16 vCPUs.", "Together these used 1.8 vCPU-hours."]}}